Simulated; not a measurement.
{"property": "XPS core-level shifts at a defect", "host": "hexagonal La₂O₃", "formula": "La2O3", "space_group": "P-3m1", "defect": "an interstitial H next to an interstitial H", "symbol": "H_i–H_i(0)", "charge": 0, "series": ["Core-level shifts of the host's atoms around an interstitial guest next to an interstitial H in hexagonal La₂O₃"], "method": "Every value is calculated by DFT, and not measured, in the plane-wave PAW program VASP 6.6.1. The cell has 120 sites, on a lattice from r²SCAN in our DFT code, with one mean-value k-point, a cutoff of 410 eV and the PAW files H, La and O. The start is the lowest state of this charge in an earlier search of many sites, shapes and spins, in r²SCAN and HSE06. Its relaxation is in the meta-GGA r²SCAN, as a closed shell. That state's bonds, charges and core levels are used to choose at most three atoms, within 5.5 Å of the defect. On that structure, r²SCAN, the screened hybrid HSE06 and the GGA PBEsol give each one's binding energy as the difference of two total energies (ΔSCF), without and with a whole core hole. Its electron leaves the cell, the valence electrons relax, and the atoms and the other core electrons are held. The hole has no spin, and there is no spin–orbit coupling. Such an energy holds a constant of the PAW file, so only its shift is given, from a reference in the same supercell. Our own code aligns each cell with the perfect one by its far atoms' core levels, and takes out the potential of a charged defect's images, as Kumagai and Oba's point charges (Phys. Rev. B 89, 195205) in the crystal's calculated static permittivity. Bader charges are from critic2, with the smooth valence density summed in the whole density's basins, so they can differ from all-electron ones. The warm-ups start from neutral atoms' density, which in a charged cell draws a harmless warning from VASP's mixer (BRMIX).", "definitions": "A positive shift is to a higher binding energy. It's that between two peaks of one sample, with one Fermi level, in the limit of few defects. A defect that moves the Fermi level also moves all the peaks together, which isn't counted. A charged defect's own potential is counted, with no screening by free carriers or by a nearby defect of the other sign. The initial-state part is from the Kohn–Sham core level in the ground state, and the screening part is the rest, which is negative where the electrons screen the hole better than at the reference. The final state is the one that an SCF with a closed shell reached, and there are no satellites, widths or intensities. Few atoms lie beside a dilute defect, so a shift doesn't show that its peak could be seen. A small v is a vacancy.", "lab_check": "This method missed its lab check, whose mark was a mean miss of 25%. On 36 shifts of a host's atom with one or two known bonds changed, r²SCAN's mean miss was 0.63 eV, or 56% of the measured shifts' mean size (59% in HSE06 and 52% in PBEsol). Of the 34 that were measured at 0.3 eV or more, it gave 33 the right sign and 1 almost no shift, but it gave the smaller shift of Si–H in silicon the wrong sign. All are lines of O, C, Si, Ge or As, so no metal's line was checked, and none was measured at a lone defect in a bulk crystal. They are of the same bond at a surface, at an interface or in a film, where its strain, screening and charge differ. Our shift was too large in 13 of the 14 where our defect was charged (mostly O–H), and too small in 15 of the 22 where it was neutral. On 6 shifts between two forms of a guest, mostly in heavily doped or implanted samples, r²SCAN's mean miss was 2.55 eV (89%), with every sign right. Most of that miss is from two shifts in SiO₂ between forms of opposite charge, which it made about 2.5 times too large.", "known_error": "In our tests in r²SCAN, a cell about twice as large moved 35 shifts at 16 charged defects by a mean 0.02 eV (1.5% of their mean size) and at most 0.08, and 12 shifts at 6 neutral ones by a mean 0.04 eV (6%) and at most 0.15, at a deep defect in silicon. A cutoff of 600 eV with harder PAW files for the light elements moved 20 shifts by a mean 0.01 eV (0.7%). Like atoms' core levels in the perfect cells differ by up to 0.04 eV, and mostly by under 0.01, so a shift of under 0.1 eV means little. Searching 61 defects again, with three times the random moves, found a lower state at 7 of their 183 stable charges (4%).", "notes": ["H has no core level."], "lines": [{"line": "O 1s", "atom": "O6", "which": "of the O at and around the defect, the one with the largest initial-state shift, which is on or near a site of its own, 2.4 Å from the nearest part of the defect", "neighbours_in_r²SCAN": "4 La at 2.33 to 2.46 Å", "Bader_charge_in_r²SCAN_e": -1.36, "against": "the line of O on the same kind of site in the perfect crystal", "shift_eV": {"r²SCAN": -0.06, "HSE06": -0.06, "PBEsol": -0.05}, "shift_from_the_mean_line_of_all_its_sites_eV": {"r²SCAN": 0.08, "HSE06": 0.07, "PBEsol": 0.08}, "agreement_between_methods": "The three methods agree that it's within 0.1 eV of zero. They span 0.01 eV.", "parts_in_r²SCAN_eV": {"initial_state": -0.06, "screening": 0.0}, "alignment_and_images_included_in_r²SCAN_eV": 0.02, "reference_sites_in_r²SCAN": [{"share": 0.33, "neighbours": "6 La at 2.73 Å", "Bader_charge_e": -1.44, "shift_from_the_mean_eV": -0.26}, {"is_this_atom's": true, "share": 0.67, "neighbours": "4 La at 2.37 to 2.45 Å", "Bader_charge_e": -1.36, "shift_from_the_mean_eV": 0.13}]}], "structure_in_r²SCAN": {"shape": "One H lies between the sites, with 1 H at 0.75 Å and 3 O at 2.09 to 2.39 Å. One H lies between the sites, with 1 H at 0.75 Å and 3 O at 2.08 to 2.40 Å. Those two atoms are 0.75 Å apart.", "largest_force_eV_per_Å": 0.02, "triplet_above_the_closed_shell_at_this_structure_and_k_point_eV": 4.37, "nearest_and_most_shifted_atoms": {"columns": "atom, x, y and z (Å from the defect's middle), Bader charge (e), and initial-state shift (eV; La 3d and O 1s) from its own site in the perfect crystal, or for one of the defect's own atoms from its reference", "rows": ["H1 0.311 0.181 -0.096 -0.03 –", "H2 -0.311 -0.181 0.097 -0.03 –", "O3 -1.981 -1.141 0.888 -1.36 +0.02", "O4 1.982 1.144 -0.891 -1.36 +0.01", "O5 0.002 2.328 0.908 -1.36 -0.06", "O6 -0.001 -2.327 -0.912 -1.36 -0.06", "O7 2.015 -1.165 0.911 -1.36 -0.06", "O8 -2.014 1.166 -0.916 -1.36 -0.06", "La9 1.977 1.142 1.570 +2.09 +0.08", "La10 -1.975 -1.138 -1.573 +2.09 +0.09", "La11 0.014 -2.293 1.547 +2.09 +0.09", "La12 -1.977 1.162 1.545 +2.09 +0.08", "La13 1.977 -1.159 -1.549 +2.09 +0.08", "La14 -0.011 2.295 -1.551 +2.09 +0.08", "O15 0.011 0.009 3.061 -1.44 +0.01", "O16 -0.009 -0.007 -3.063 -1.44 +0.01", "La17 0.000 4.565 1.558 +2.08 -0.07", "La18 0.002 -4.564 -1.562 +2.08 -0.07"]}, "primitive_cell_Å": ["3.9352 0.0000 0.0000", "-1.9676 3.4080 0.0000", "0.0000 0.0000 6.1270"], "supercell_matrix": [[2, 4, 0], [2, -2, 0], [-1, -2, -2]], "nearest_image_Å": 13.6}, "run_times": ["r²SCAN relaxation in VASP, with core levels and a triplet's single point (122 atoms): 3,470 s on 16 vCPUs (AMD EPYC).", "r²SCAN relaxation of the perfect cell in VASP, with core levels (120 atoms): 1,021 s on 16 vCPUs (AMD EPYC).", "r²SCAN single points without a core hole and with each, in VASP, from a semilocal warm-up, 2 runs (120 to 122 atoms): 2,230 to 2,306 s each on 16 vCPUs (AMD EPYC).", "HSE06 single point without a core hole, in VASP, from a semilocal warm-up, 2 runs (120 to 122 atoms): 1,659 to 2,155 s each on 16 vCPUs (AMD EPYC, Intel Xeon).", "HSE06 single point with a core hole, in VASP, from a semilocal warm-up, 3 runs (120 to 122 atoms): 1,027 to 1,683 s each on 16 vCPUs (AMD EPYC, Intel Xeon).", "PBEsol single points without a core hole and with each, in VASP, from a semilocal warm-up, 2 runs (120 to 122 atoms): 390 to 1,007 s each on 16 vCPUs (AMD EPYC).", "PBEsol single point without a core hole, in VASP, from a semilocal warm-up (120 atoms): 292 s on 16 vCPUs (AMD EPYC).", "r²SCAN single point in VASP, and its Bader charges in critic2, 2 runs (120 to 122 atoms): 481 to 1,684 s each on 16 vCPUs (AMD EPYC)."]}